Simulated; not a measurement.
{"formula": "Pd4Ag3Sn", "space_group": "I4/mmm", "property": "relaxed structure and formation energy", "method": {"name": "r²SCAN", "program": "dft", "known_error": "On alloys and other crystals with few anions or none in our tests, it missed measured formation enthalpies by 0.05 eV per atom and volumes by 1.5% on average. Its competing phases and elements may have used any of our builds. Put on one zero, their energies agreed within 0.13 meV per atom in nine of ten, but about one magnetic run in fifty ended in another state."}, "notes": ["A learned potential took the relaxation's first steps, and DFT finished it. No distortion of lower symmetry was looked for, except any that an order of spins or orbitals brings, so the crystal may be unstable against one.", "The values with spin–orbit coupling rest on a further run, with no atom moved. All the others leave it out.", "The hull is built from a list of measured and predicted phases of these elements, in the same method. Most of those were relaxed by a learned potential and then loosely by DFT, which in a few left the potential's cell as it was.", "In our tests the cohesive energies of 22 transition metals missed by 0.4 eV per atom on average, and a compound carries its elements' errors in proportion.", "The states at the Fermi level are averaged over about 0.1 eV.", "A label such as Ag1 counts that element's sites, in the structure's order.", "The formation energy is relative to fcc Pd (ferromagnetic in r²SCAN, unlike the real metal; the moments lower that metal by about 10 meV per Pd atom), fcc Ag and grey Sn.", "Our list of phases has no other structure of this formula, so none was compared.", "r²SCAN puts grey tin, the reference for Sn, about 0.1 eV per atom too far below white tin, the metal (against the real difference in Mehl et al., arXiv:2010.07168). So a metal's formation energy can be about 0.1 eV too high for each Sn atom, as our fit to measured intermetallics also finds, with a wide scatter. That changes its energy above the hull only where elemental Sn is a competing phase."], "caution": "Some of these results are doubtful; see the notes after them.", "values": {"formation_energy_eV_per_atom": -0.254, "energy_above_hull_meV_per_atom": 34, "cohesive_energy_eV_per_atom": 3.79, "band_gap_eV": 0.0, "states_at_fermi_level_per_eV_per_atom": 0.29, "unenhanced_sommerfeld_coefficient_mJ_per_K2_per_mol_of_atoms": 0.68, "density_g_per_cm3": 11.01, "volume_Å3_per_atom": 16.36, "magnetic_order": "none", "formation_energy_with_spin_orbit_eV_per_atom": -0.25, "band_gap_with_spin_orbit_eV": 0.0, "states_at_fermi_level_with_spin_orbit_per_eV_per_atom": 0.29, "dimensions_of_bonding": 3, "is_polar": false, "nearest_neighbours_Å": {"Pd–Ag": 2.75, "Pd–Sn": 2.75}, "neighbours": {"Pd": "6 Ag (2 at 2.75, 2 at 2.78 and 2 at 2.81 Å), 2 Sn at 2.75 Å and 2 Pd at 2.98 and 3.12 Å", "Ag1": "8 Pd at 2.75 Å and 2 Ag at 3.02 Å", "Ag2": "8 Pd (4 at 2.78 and 4 at 2.81 Å), 5 Ag (1 at 3.02 and 4 at 3.28 Å) and 1 Sn at 3.08 Å", "Sn": "8 Pd at 2.75 Å and 2 Ag at 3.08 Å"}, "lowest_mixture_of_other_formulas": [{"formula": "PdAg3", "space_group": "P4/mmm", "share_of_atoms": 0.5, "formation_energy_eV_per_atom": -0.075, "structure_is_by_analogy": true}, {"formula": "Pd3Sn", "space_group": "Pm-3m", "share_of_atoms": 0.5, "formation_energy_eV_per_atom": -0.5, "structure_is_from": "the Materials Project"}], "energy_above_that_mixture_meV_per_atom": 34}, "structure": {"cell": {"a": 4.635, "c": 12.19}, "sites": [["Pd", "8g", 0, 0.5, 0.1221], ["Ag", "2a", 0, 0, 0], ["Ag", "4e", 0, 0, 0.2474], ["Sn", "2b", 0, 0, 0.5]], "relaxed_in": "r²SCAN", "before_relaxation": {"source": "a calculated one from the Alexandria database", "space_group": "I4/mmm", "cell": {"a": 4.678, "c": 12.348}, "sites": [["Pd", "8g", 0, 0.5, 0.122], ["Ag", "2a", 0, 0, 0], ["Ag", "4e", 0, 0, 0.2477], ["Sn", "2b", 0, 0, 0.5]]}}, "notes_on_the_results": {"notes": ["In a separate calculation of its elastic constants at 0 K, a strain lowered the structure's energy, so it came out mechanically unstable. These values are for it undistorted.", "No lower state came from starting with parallel spins."]}, "run_times": {"relaxation_and_ground_state": ["The learned potential PET-MAD, first guess at the structure, which DFT may not use (8 atoms): 15 s on 4 vCPUs (AMD EPYC).", "r²SCAN single point, 5 runs (8 atoms): from 7 s (243 k-points, light settings) to 18 s (800 k-points) on 4 vCPUs (AMD EPYC), summing to 57 s.", "r²SCAN relaxation (8 atoms, 256 k-points, 6 steps): 17 s on 4 vCPUs (AMD EPYC).", "r²SCAN relaxation (8 atoms, 800 k-points, 4 steps): 13 s on 16 vCPUs (AMD EPYC).", "r²SCAN single point with band energies (8 atoms, 400 k-points, bands at 153 k-points): 26 s on 4 vCPUs (AMD EPYC).", "r²SCAN single point with density of states (8 atoms, 147 k-points, 1,176-point k-mesh for the density of states): 22 s on 4 vCPUs (AMD EPYC).", "r²SCAN+SOC single point with density of states (8 atoms, 147 k-points, 1,176-point k-mesh for the density of states): 19 s on 16 vCPUs (AMD EPYC).", "Together these used 18 vCPU-minutes."]}}